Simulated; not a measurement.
{"formula": "Ti6Pt5Ga", "space_group": "C2/m", "property": "magnetic ground state among collinear orders", "method": {"name": "r²SCAN", "program": "dft", "known_error": "On metals with no moment on V to Ni or in an f shell in our tests, it told rightly whether a magnet has a net moment or is an antiferromagnet in 4 of 7, gave moments to 7 of 18 that have no magnetic order, and made weak magnets' moments several times too large. Its competing phases and elements may have used any of our builds. Put on one zero, their energies agreed within 0.13 meV per atom in nine of ten, but about one magnetic run in fifty ended in another state."}, "notes": ["The moments are spins alone, and a site's is that within a sphere whose radius is about 0.4 of its atom's shortest bond.", "A label such as Ti1 counts that element's sites, in the structure's order.", "The values with spin–orbit coupling rest on a further run, with no atom moved and the spins started along c. All the others leave it out.", "r²SCAN can give a metal moments that are too large, or that the real one lacks, and can choose the wrong order."], "caution": "Some of these results are doubtful; see the notes after them.", "values": {"magnetic_order": "antiferromagnetic", "kind_of_order_is_decided_in_this_method": true, "net_moment_μB_per_formula_unit": 0.0, "site_moments_μB": {"Ti1": [0.58, -0.58], "Ti2": [0.65, -0.65]}, "with_spin_orbit": {"sizes_of_spin_moments_μB": {"Ti": 0.61}}, "without_it_on_the_same_k_points": {"sizes_of_spin_moments_μB": {"Ti": 0.62}}, "list_of_orders": [{"order": "the ground state's order (spins opposed in none of the Ti1–Ti1 pairs at 2.79 Å, none of the Ti2–Ti2 pairs at 2.80 Å, none of the Ti1–Ti2 pairs at 2.81 Å and all of the Ti2–Ti2 pairs at 3.87 Å)", "energy_meV_per_magnetic_atom": -10.5}, {"order": "parallel spins", "energy_meV_per_magnetic_atom": 0}, {"order": "spins opposed in none of the Ti1–Ti1 pairs at 2.79 Å, 1/3 of the Ti2–Ti2 pairs at 2.80 Å, none of the Ti1–Ti2 pairs at 2.81 Å and none of the Ti2–Ti2 pairs at 3.87 Å", "energy_meV_per_magnetic_atom": 3.3}, {"order": "spins opposed in all of the Ti1–Ti1 pairs at 2.79 Å, half of the Ti2–Ti2 pairs at 2.80 Å, 1/4 of the Ti1–Ti2 pairs at 2.81 Å and half of the Ti2–Ti2 pairs at 3.87 Å (0.3 to 0.6 μB on Ti)", "energy_meV_per_magnetic_atom": 27}]}, "structure": {"cell": {"a": 13.69, "b": 5.615, "c": 4.813, "beta": 90.96}, "sites": [["Ti", "4g", 0, 0.2484, 0], ["Ti", "8j", 0.1684, 0.2495, 0.6689], ["Pt", "2c", 0, 0, 0.5], ["Pt", "4i", 0.165, 0, 0.1692], ["Pt", "4i", 0.335, 0, 0.8338], ["Ga", "2d", 0, 0.5, 0.5]], "relaxed_in": "r²SCAN", "starting_structure": "a calculated one from the Alexandria database"}, "ground_state": {"method": "r²SCAN", "program": "dft", "energy_above_hull_meV_per_atom": 22}, "notes_on_the_results": {"notes": ["By their coarse meshes of k-points, the list's energies can be several meV off.", "Spins are parallel out to 2.83 Å, and opposed in all of the Ti2–Ti2 pairs at 3.86 Å and in all of the Ti1–Ti2 pairs at 3.93 Å.", "This is the lowest state found from 26 collinear starts. The list's distances and energies, per Ti, are from rougher runs with fewer k-points, on the structure relaxed from parallel spins. With the two compared states relaxed and with the full k-points, this state lies 10.1 meV per Ti below parallel spins. The list leaves out further states, from +6.7 up."]}}